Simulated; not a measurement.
{"formula": "C6H20I4N2O2Pb", "space_group": "P2_1/c", "property": "band gap", "method": {"name": "HSE06, without phonons or spin–orbit coupling, but for the values that name the coupling", "program": "dft", "known_error": "In our tests on ten halides of Tl or Pb, HSE06 without spin–orbit coupling missed the measured gap by 0.3 eV on average, either way."}, "notes": ["The change that spin–orbit coupling makes to the gap is from HSE06 made self-consistent with it.", "HSE06's band edges weren't searched for again with the coupling, so its gap with that may really be narrower.", "If this is a halide perovskite, its gap with the coupling is far too narrow: in our tests by 0.5 eV with germanium, and in static cubic cells by 1.1 to 2.1 with tin and 1.5 with lead.", "Coordinates of k are in the reciprocal axes of the conventional cell."], "caution": "The crystal's structure or ground state is in some doubt; see the notes after the results.", "values": {"band_gap_eV": 2.55, "gap_type": "indirect, but nearly direct", "valence_top_at": "zone-boundary point k = (0.5, 0, 0)", "conduction_bottom_at": "Γ", "least_direct_gap_eV": 2.56, "least_direct_gap_at": "zone-boundary point k = (0.5, 0, 0)", "band_gap_with_spin_orbit_eV": 1.64, "gap_type_with_spin_orbit": "direct, or nearly so", "least_direct_gap_with_spin_orbit_eV": 1.64}, "structure": {"cell": {"a": 10.587, "b": 9.159, "c": 9.081, "beta": 94.34}, "sites": [["N", "4e", 0.2559, 0.0645, 0.6044], ["H", "4e", 0.2009, -0.0063, 0.6597], ["H", "4e", 0.1953, 0.5099, 0.8918], ["H", "4e", 0.2096, 0.1627, 0.5924], ["H", "4e", 0.2918, 0.7216, 0.0221], ["H", "4e", 0.3406, 0.0843, 0.6672], ["H", "4e", 0.3203, 0.7059, 0.7533], ["H", "4e", 0.3405, 0.0862, 0.4055], ["H", "4e", 0.436, 0.6268, 0.0608], ["H", "4e", 0.4404, 0.6936, 0.3553], ["H", "4e", 0.46, 0.5564, 0.6939], ["Pb", "2a", 0, 0, 0], ["C", "4e", 0.2848, 0.0038, 0.4581], ["C", "4e", 0.3549, 0.6396, 0.9796], ["C", "4e", 0.4, 0.6976, 0.8365], ["O", "4e", 0.4959, 0.6064, 0.7819], ["I", "4e", 0.0274, 0.7157, 0.2183], ["I", "4e", 0.2952, 0.0649, 0.0134]], "relaxed_in": "r²SCAN+rVV10", "starting_structure": "a measured one from the Crystallography Open Database"}, "ground_state": {"method": "r²SCAN+rVV10", "program": "dft", "energy_above_hull_meV_per_atom": 76, "band_gap_eV": 2.25, "band_gap_with_spin_orbit_eV": 1.38, "magnetic_order": "none"}, "notes_on_the_results": {"notes": ["At their nearest, the two edges' k-points lie 0.30 Å⁻¹ apart.", "The remaining notes are on the crystal's structure and ground state.", "The ground state's band edges weren't searched for again with spin–orbit coupling, so its gap with that may be too wide."]}, "run_times": {"this_property": ["HSE06 single point with band energies, 2 runs (70 atoms): 21 s (4 k-points, bands at 1 k-point) and 44 s (12 k-points, bands at 5 k-points) on 32 vCPUs (AMD EPYC).", "HSE06+SOC single point with band energies (70 atoms, 4 k-points, bands at 1 k-point): 87 s on 32 vCPUs (AMD EPYC).", "Together these used 81 vCPU-minutes."]}}